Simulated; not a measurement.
{"formula": "Ca2BiF", "space_group": "P2_1/c", "property": "point defect", "of": {"defect": "interstitial Bi"}, "method": {"name": "r²SCAN+rVV10 supercell at one k-point, searched from several starting structures in PBEsol, relaxed in VASP, given its energies by single points in our DFT code, corrected for its size, and set against HSE06's band edges", "program": "VASP 6.6.1 for the supercells' structures, with our DFT code for their energies, our DFT code for the band edges and the permittivity, and pydefect 0.10.1 for the correction", "known_error": "This sort of defect wasn't checked systematically, but donors' levels deeper than 0.1 eV were 0.4 eV from measured ones on average, and anion vacancies' 0.6 eV; formation energies were 0.5 eV off for Schottky and Frenkel pairs, nearly all in halides, and a like calculation of neutral oxygen vacancies was 0.8 eV off. All those tests but the oxygen vacancies' had VASP's energies for the supercells, and not our DFT code's. The cells weren't relaxed again in our DFT code, which would usually change the energies only slightly. A capture's relaxation and emission peak are more sensitive to that."}, "notes": ["Charges from +3 to −3 were calculated, in a supercell of 48 atoms whose images lie 9.7 Å apart. There, at one mean-value k-point, away from Γ, VASP relaxed 31 defect structures with PBEsol, and then, with r²SCAN+rVV10, the best at each charge that the defect held. A relaxation stops, often at its first step in the second functional, once it is predicted to gain under 4 meV more in the first or 8 meV in the second, and that gain is counted. One that runs out of steps may have up to 50 meV left. The size correction (after Kumagai and Oba) uses a static permittivity of 13 to 29 by axis.", "F₂ is taken as no richer than at 1000 K and 1 bar, and all else is at 0 K.", "The remaining notes are on the crystal's structure and ground state.", "Without spin–orbit coupling, the gap in r²SCAN+rVV10 of a compound of Pb, Bi or Po can be far wider than the real one, as it is in PbTe and Bi₂Te₃.", "With spin–orbit coupling a gap in r²SCAN+rVV10 is usually too narrow, so it needn't be nearer the real one than the gap without."], "caution": "Some of these results are doubtful; see the notes after them.", "structure": {"cell": {"a": 9.001, "b": 6.67, "c": 7.064, "beta": 101.91}, "sites": [["Ca", "4e", 0.0428, 0.2398, 0.3807], ["Ca", "4e", 0.3574, 0.5064, 0.2185], ["Bi", "4e", 0.2821, 0.5113, 0.688], ["F", "4e", 0.0993, 0.0449, 0.6561]], "relaxed_in": "r²SCAN+rVV10", "starting_structure": "a calculated one from the Alexandria database"}, "values": {"host_band_gap_eV": 1.56, "stable_charges": [2, 1, 0, -1], "transition_levels": [{"charges": "+2/+1", "above_valence_band_eV": 0.04, "below_conduction_band_eV": 1.51}, {"charges": "+1/0", "above_valence_band_eV": 0.58, "below_conduction_band_eV": 0.98}, {"charges": "0/-1", "above_valence_band_eV": 0.61, "below_conduction_band_eV": 0.95}], "formation_energy_with_fermi_level_at_valence_band_top_eV": {"+3": 1.48, "+2": 1.37, "+1": 1.41, "0": 1.99, "-1": 2.6}, "formation_energy_with_fermi_level_in_mid_gap_eV": 1.82, "growth_for_these_energies": {"favours_the_defect": "most", "chemical_potentials_from_elements_at_0_K_eV": {"Bi": -0.63}, "in_equilibrium_with": ["the phases into which the crystal would decompose, in its place", "solid CaF₂ from the Materials Project", "solid Ca₅Bi₃F (structure by analogy)", "solid Ca₂BiF₂ from Alexandria"]}, "opposite_growth": {"chemical_potentials_from_elements_at_0_K_eV": {"Bi": -1.96}, "in_equilibrium_with": ["the phases into which the crystal would decompose, in its place", "solid CaF₂ from the Materials Project", "solid Ca₅Bi₃F (structure by analogy)", "solid Ca₅Bi₃ from the Materials Project"], "adds_to_formation_energy_eV": 1.33}, "unpaired_electrons": {"+2": 1, "+1": 0, "0": 1, "-1": 0}, "capture_of_a_carrier": {"charge_before": 0, "captures": "electron", "zero_phonon_line_eV": 0.95, "relaxation_energy_eV": 0.69, "mean_phonon_energy_meV": null, "huang_rhys_factor": null, "classical_barrier_to_nonradiative_capture_eV": null, "emission_peak_if_radiative_eV": null, "emission_width_at_300_K_eV": null}}, "ground_state": {"method": "r²SCAN+rVV10", "program": "our DFT code", "energy_above_hull_meV_per_atom": 18, "magnetic_order": "none"}, "notes_on_the_results": {"notes": ["Aligned by the mean electrostatic potential, HSE06's valence-band top lies 0.11 eV below r²SCAN+rVV10's, and its conduction-band bottom level with r²SCAN+rVV10's, whose gap is 1.45 eV with the supercell's settings. These values leave out spin–orbit coupling, which narrows the ground state's gap by 0.42 eV. Unless it is said below, a deep level stays put while those edges move, so its depth changes by that edge's shift.", "The formation energies and levels are from single points in our DFT code with r²SCAN+rVV10, at the same k-point, on the structures that VASP relaxed: the perfect cell's and the defect's at charges of +3, +2, +1, 0 and −1, and also as the trapped hole distorts it. The elements' energies are our DFT code's too, as the chemical potentials are. The structures, the spins, the orbitals that decide which states count and the relaxation that follows a capture are VASP's. So are r²SCAN's own gap and band edges above.", "At a charge of −1, it has 6 Ca at 3.02 to 3.54 Å, 2 Bi at 3.08 to 3.12 Å and 3 F at 3.34 to 3.67 Å, and 2 Bi atoms have moved 0.7 to 0.8 Å away from it. At a charge of 0, with one unpaired electron and 49% of the atoms' spin on one Bi, it has 5 Ca at 2.97 to 3.38 Å, 2 Bi at 3.17 to 3.38 Å and 2 F at 3.52 to 3.57 Å, and one Bi atom has moved 0.8 Å away from it. At a charge of +1, it has 5 Ca at 2.98 to 3.41 Å, 3 Bi at 3.20 to 3.35 Å and 1 F at 3.56 Å, and one Ca atom has moved 0.9 Å away from it. At a charge of +2, with one unpaired electron and 74% of the atoms' spin on two Bi, it has 5 Ca at 3.08 to 3.40 Å, 4 Bi at 3.21 to 3.57 Å and 1 F at 3.71 Å, and one Ca atom has moved 0.7 Å away from it.", "These energies put the crystal 18 meV per atom above its competing phases of other formulas, which is within the functional's error, so it is taken as level with them, which narrows the chemical potentials' range or fixes them. From its element at 0 K, whatever else that would form, it costs 0.63 eV less.", "At a charge of 0 the defect can capture an electron from the conduction-band bottom, which frees 0.95 eV. The atoms then rearrange, by 66.9 amu^½ Å in mass-weighted distance, and give 0.69 eV to phonons, so the emission peaks at 0.26 eV. Of that relaxation, 0.16 eV is the correction for the cell's size, mostly for the ions' polarisation beyond it. The motion and its forces are only those within the cell. An atom moves by 1.5 Å or more, so that distance is too long if a like site lies nearer. By the forces that set off that motion, the phonons' mean energy is 14 meV, and so the Huang–Rhys factor is 48. That makes the band 0.23 eV wide at half its height in the cold, and 0.45 eV at 300 K. The two states' parabolas cross 0.02 eV up, which is the classical barrier to capture without light. Any error in HSE06's gap passes into these energies. One pair of parabolas doesn't describe so long a move, so the phonons' energy, the Huang–Rhys factor and the barrier can't be trusted. By these energies so much of what the capture frees goes to phonons that it would hardly give light, so its peak and width are only for information. In our tests in GaN, this method's emission peaks were 0.15 to 0.9 eV too low.", "At a charge of +1 and −1 at least one starting structure didn't settle, or rearranged the whole cell, and is left out. That near the valence-band top, and at so high a charge, (+2/+1) may not lie in the gap at all, given the error of the correction for the cell's size.", "At a charge of +3, where it isn't stable, the last carriers may be the band's own, which only so small a cell holds near the defect. The size correction reaches 1.7 eV, so the energy at a charge of +3 is less sure. The level (+2/+1) lies inside r²SCAN's own valence band, and would leave the gap if it moved with that edge to HSE06's. The charge 0 is stable by only 0.01 eV, which is within this method's error, so it may not be stable at all. Each charge's spin was chosen at a k-point that splits degenerate levels, and in PBEsol unless another came close there, so a higher one may be the true one. Only its likeliest places were calculated, so a lower one may have been missed. Only the nearest neighbours are listed, so longer bonds may be left out."]}, "run_times": {"this_property": ["Our DFT code, r²SCAN single point (16 atoms, 24 k-points): 14 s on 4 vCPUs (AMD EPYC).", "Our DFT code, r²SCAN single point (16 atoms, 90 k-points): 11 s on 16 vCPUs (AMD EPYC).", "Our DFT code, r²SCAN single point with band energies (16 atoms, 24 k-points, bands at 74 k-points): 17 s on 16 vCPUs (AMD EPYC).", "Our DFT code, r²SCAN single point with band energies, 3 runs (16 atoms): from 17 s (24 k-points, bands at 10 k-points) to 24 s (24 k-points, bands at 22 k-points) on 4 vCPUs (AMD EPYC), summing to 62 s.", "Our DFT code, HSE06 single point with band energies (16 atoms, 40 k-points, bands at 2 k-points): 2.1 min on 32 vCPUs (AMD EPYC).", "Our DFT code, r²SCAN DFPT Γ-point phonons, permittivity and Born charges with their ground state (16 atoms, 36 k-points, 100-point k-mesh for the density and further k-points of its own for the field's response): 2.0 min on 16 vCPUs (AMD EPYC).", "pydefect, finite-size charge corrections, 41 runs: 2 to 4 s each on 4 vCPUs (AMD EPYC), summing to 99 s.", "Our DFT code, r²SCAN+rVV10 single point, 7 runs (1 k-point): from 36 s (49 atoms, charged cell) to 76 s (49 atoms, spin-polarised, charged cell) on 4 vCPUs (Intel Xeon), summing to 5.8 min.", "Our DFT code, r²SCAN+rVV10 single point with band energies, 2 runs (16 atoms, 48 k-points): 37 s (bands at 13 k-points) and 45 s (bands at 4 k-points) on 4 vCPUs (Intel Xeon).", "Its runs, timed or not, include those on the perfect crystal, and any on an element, but not those behind its hull of competing phases."]}}